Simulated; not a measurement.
{"formula": "Cs2HgSe2", "space_group": "Pbam", "property": "Seebeck coefficient against doping and temperature", "of": {"carriers": "electrons"}, "method": {"name": "Boltzmann equation at a constant relaxation time, on r²SCAN's bands with spin–orbit coupling and without rVV10", "program": "The DFT code and BoltzTraP2 26.3.1", "known_error": "In our only tests with gaps over 1 eV in r²SCAN, on three oxides and TiCoSb, whose gaps reach 2.2 eV, it fell short of all 14 measured coefficients, typically by a third. Our checks add no k-points between the lines that a note describes, so a value can occasionally be off by several times what they show, above all where many bands cross near an edge, as in a supercell."}, "notes": ["Each mass is that of one parabolic band with as many electrons and the same conductivity or Seebeck coefficient.", "The values without an axis are for grains of all orientations side by side.", "While one sign of carrier conducts, the coefficient depends on how the relaxation time changes with energy, and not on its length. The second set of values has scattering in proportion to the density of states, which in doped crystals missed measurements by more, nearly always falling short, and sometimes had the wrong sign.", "Doping only moves the Fermi level in the static crystal's bands, which is crude at 10²¹ per cm³. Phonon drag and polarons are left out, and whether the crystal can be so doped or so heated isn't calculated.", "The remaining notes are on the crystal's structure and ground state.", "The gap in r²SCAN+rVV10 is typically 20 to 30% too narrow, by our tests."], "values": {"net_doping_per_cm3": [1e+18, 1e+19, 1e+20, 1e+21], "seebeck_coefficient_microvolt_per_K": {"300 K": [-424, -232, -83, -52], "600 K": [-531, -336, -166, -84], "900 K": [-617, -420, -239, -112]}, "seebeck_coefficient_with_scattering_by_density_of_states_microvolt_per_K": {"300 K": [-372, -183, -41, 28], "600 K": [-460, -264, -87, 35], "900 K": [-523, -326, -138, 8]}, "seebeck_coefficient_by_axis_microvolt_per_K": {"a": {"300 K": [-424, -233, -83, -42], "600 K": [-528, -333, -161, -67], "900 K": [-606, -409, -225, -91]}, "b": {"300 K": [null, null, -86, -54], "600 K": [-536, -341, -171, -100], "900 K": [-630, -433, -253, -139]}, "c": {"300 K": [-420, -228, -79, -70], "600 K": [-535, -340, -178, -103], "900 K": [-633, -437, -258, -126]}}, "conductivity_over_relaxation_time_1e18_per_ohm_m_s": {"300 K": [0.051, 0.5, 4.4, 25], "600 K": [0.043, 0.43, 3.8, 22], "900 K": [0.033, 0.33, 3.0, 19]}, "conductivity_over_relaxation_time_by_axis_1e18_per_ohm_m_s": {"a": {"300 K": [0.089, 0.88, 7.8, 39], "600 K": [0.075, 0.75, 6.6, 33], "900 K": [0.055, 0.55, 4.9, 28]}, "b": {"300 K": [null, null, 3.1, 17], "600 K": [0.03, 0.3, 2.7, 16], "900 K": [0.023, 0.23, 2.1, 15]}, "c": {"300 K": [0.03, 0.29, 2.4, 19], "600 K": [0.025, 0.25, 2.2, 16], "900 K": [0.02, 0.2, 1.8, 13]}}, "fermi_level_above_the_conduction_band_bottom_eV": {"300 K": [-0.06, 0.0, 0.12, 0.32], "600 K": [-0.19, -0.06, 0.08, 0.3], "900 K": [-0.35, -0.17, 0.02, 0.26]}, "conductivity_mass_in_electron_masses": {"300 K": [0.55, 0.56, 0.64, 1.1], "600 K": [0.65, 0.66, 0.74, 1.3], "900 K": [0.86, 0.87, 0.95, 1.5]}, "seebeck_mass_in_electron_masses": {"300 K": [0.58, 0.59, 0.62, 1.7], "600 K": [0.67, 0.68, 0.77, 1.5], "900 K": [0.87, 0.88, 0.96, 1.4]}, "highest_power_factor_over_relaxation_time_1e10_W_per_m_K2_s": {"300 K": 6.9, "600 K": 16, "900 K": 24}, "doping_at_that_power_factor_per_cm3": {"300 K": 8e+20, "600 K": 7e+20, "900 K": 7e+20}, "seebeck_coefficient_at_that_power_factor_microvolt_per_K": {"300 K": -56, "600 K": -94, "900 K": -130}, "with_a_coefficient_of_at_least_100_microvolt_per_K": {"highest_power_factor_over_relaxation_time_1e10_W_per_m_K2_s": {"300 K": 3.4, "600 K": 15}, "doping_at_that_power_factor_per_cm3": {"300 K": 4e+19, "600 K": 6e+20}, "seebeck_coefficient_at_that_power_factor_microvolt_per_K": {"300 K": -137, "600 K": -101}}, "gap_of_these_bands_eV": 2.22}, "structure": {"cell": {"a": 8.221, "b": 10.265, "c": 4.734}, "sites": [["Cs", "4g", 0.1057, 0.3314, 0], ["Hg", "2b", 0, 0, 0.5], ["Se", "4h", 0.2282, 0.5933, 0.5]], "relaxed_in": "r²SCAN+rVV10", "starting_structure": "a measured one from the Crystallography Open Database"}, "ground_state": {"method": "r²SCAN+rVV10", "program": "dft", "energy_above_hull_meV_per_atom": 0, "magnetic_order": "none"}, "notes_on_the_results": {"notes": ["The bands have a gap of 2.22 eV, against a gap of 2.31 eV without spin–orbit coupling.", "Within 0.3 eV of their bottom, the conduction bands have minima at Γ (one valley) and at the zone-boundary point k = (0.5, 0.5, 0.5) (one valley, shared by 2 bands, 0.28 eV higher). Here k is in the reciprocal axes of the conventional cell. Valleys with a barrier of under 15 meV between them count as one. Where two bands cross, the interpolation can make the crossing look like a valley.", "The sums count the calculated bands' states within 1.2 eV of the band edges, with BoltzTraP2's limit on the Fermi function's argument (fd._FD_XMAX) set to 60. For the second set, our script finds the mean squared velocity at each energy in bins of 0.005 meV, on up to eight randomly shifted k-meshes.", "BoltzTraP2 interpolated the bands from 296 k-points that symmetry leaves distinct, and misses further points near the edges by about 2 meV. The crystal's lattice planes lie up to 10.3 Å apart, so each k-point near a band edge was put on a line of 12 across the zone, at right angles to those planes. As a check, the sums were repeated with lines of half as many, and with a Fourier series that is smoother from one line to the next, each time with other random shifts. That changes the given tables of Seebeck coefficients and conductivities by 4% or less, with a coefficient's size taken as at least 86 μV/K and at most 500. Any that it changes by over 5%, or doesn't give, is null, as is an axis's coefficient wherever its conductivity is. So is any mass or power factor that rests on one, or itself changes by over 10%, or whose best doping isn't settled.", "The highest power factor is sought among the dopings of 10¹⁷ to 10²¹ per cm³ that give the coefficient the carriers' own sign, and leave the Fermi level within 0.5 eV of the gap. At 300 and 600 K its coefficient is under 100 μV/K in size, so the carriers' own conduction of heat would leave a poor thermoelectric."]}, "run_times": {"this_property": ["r²SCAN single point, 2 runs (10 atoms): 19 s (45 k-points) and 20 s (96 k-points) on 4 vCPUs (AMD EPYC).", "r²SCAN single point with band energies (10 atoms, 45 k-points, bands at 54 k-points): 10 s on 16 vCPUs (AMD EPYC).", "r²SCAN single point with band energies, 2 runs (10 atoms, 45 k-points): 16 s (bands at 16 k-points) and 19 s (bands at 7 k-points) on 4 vCPUs (AMD EPYC).", "r²SCAN+SOC single point with band energies, 3 runs (10 atoms, 45 k-points): from 20 s (bands at 27 k-points) to 55 s (bands at 118 k-points) on 16 vCPUs (AMD EPYC), summing to 96 s.", "r²SCAN+SOC single point with band energies (10 atoms, 45 k-points, bands at 171 k-points): 90 s on 16 vCPUs (Intel Xeon).", "BoltzTraP2, band interpolation and Boltzmann transport, 3 runs (10 atoms, 12 bands): from 10 s (192 irreducible k-points) to 14 s (296 irreducible k-points) on 4 vCPUs (AMD EPYC), summing to 34 s.", "BoltzTraP2, band interpolation and search for valleys (10 atoms, 12 bands, 131 irreducible k-points): 2 s on 4 vCPUs (AMD EPYC).", "Together these used 60 vCPU-minutes."]}}